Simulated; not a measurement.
{"formula": "K2NiSe2", "space_group": "Immm", "property": "refractive index and optical absorption", "method": {"name": "r²SCAN+rVV10 by independent particles, moved to HSE06's gap, without excitons, local fields, phonons or spin–orbit coupling", "program": "dft"}, "notes": ["The onsets share the error of HSE06's gap. In our tests on eight compounds of Cr, Fe, Co or Ni without moments, HSE06's gap was always wider than the measured one, by 0.5 to 2.3 eV, about as much as it lay above plain r²SCAN's.", "Coordinates of k are in the reciprocal axes of the conventional cell."], "caution": "Some of these results are doubtful; see the notes after them.", "structure": {"cell": {"a": 3.559, "b": 7.327, "c": 9.603}, "sites": [["K", "4i", 0, 0, 0.3056], ["Ni", "2b", 0, 0.5, 0.5], ["Se", "4g", 0, 0.2109, 0]], "relaxed_in": "r²SCAN+rVV10", "starting_structure": "a calculated one from the Alexandria database"}, "values": {"refractive_index_at_long_wavelengths": 2.24, "electronic_permittivity": 5.01, "refractive_index_at_589_nm": 2.39, "refractive_index_at_589_nm_by_polarisation": {"along a": 2.76, "along b": 2.36, "along c": 2.0}, "birefringence_at_long_wavelengths": 0.581, "birefringence_at_589_nm": 0.761, "abbe_number": null, "onset_of_direct_absorption_at_1_per_μm_eV": 3.04, "onset_above_band_gap_eV": 1.05, "onset_of_direct_absorption_at_10_per_μm_eV": 3.46, "direct_absorption_at_589_nm_per_μm": 0, "efficiency_of_an_ideal_solar_cell_0.5_μm_thick_by_direct_absorption_percent": 3.2}, "ground_state": {"method": "r²SCAN+rVV10", "program": "dft", "energy_above_hull_meV_per_atom": 0, "magnetic_order": "none"}, "notes_on_the_results": {"notes": ["The shift to HSE06's gap, of 1.58 eV, is probably set by d or f levels. It would then be false for the other transitions, and this spectrum far from the real one.", "Every transition is moved up by 1.58 eV, which makes the least direct gap 2.67 eV, as in HSE06. The band gap in HSE06 is 1.99 eV, and without phonons nothing is absorbed between the two.", "The transition across r²SCAN+rVV10's least direct gap, at a point near k = (0.24, 0.51, 0.03), is forbidden or nearly so: its Kane energy 2|p|²/m is under 0.01 eV. The first transition at that point whose mean Kane energy is 1 eV or more lies 1.38 eV higher.", "Direct absorption that is under 1 per μm, but can still matter in a thick piece, begins at the least direct gap of 2.67 eV.", "Some polarisation reaches 1 per μm at 3.03 eV, and at 3.28 eV all of them do, a spread of 0.26 eV. By axis, it is first reached at 3.03 eV along a, 3.28 eV along b and 3.03 eV along c. In between, the strongest absorption falls back to 1.6 per μm, at 3.28 eV.", "Up to 10 eV, the mean ε₂, smoothed by 0.1 eV, has 6 peaks, of which the lowest in energy and the most prominent are 5.8 at 3.7 eV, 8.4 at 4.1 eV, 5.4 at 6.1 eV and 5.1 at 9.4 eV.", "The mean index rises by 0.1445 from 656 to 486 nm, for an Abbe number of 9.6, which doesn't count, since the crystal absorbs at or near those wavelengths.", "Sunlight (AM1.5G) offers 14.9 mA/cm² above the band gap of 1.99 eV, of which a film 500 nm thick on a mirror, with no reflection at its front, absorbs 2.1 by direct transitions. With only the radiative loss of a perfect absorber with that gap, a film's efficiency would be 3.2%. With so indirect a gap a real film also absorbs with a phonon's help, as silicon does, and could be far more efficient. That is as uncertain as the absorption near the edge.", "The shift exceeds the gap that it corrects, so the strength of the absorption near the edge is uncertain.", "The remaining notes are on the crystal's structure and ground state.", "Learned potentials relaxed some other structures of this formula and put them higher, and DFT didn't calculate them, so one may still be lower.", "At its size, the gap in r²SCAN+rVV10 is typically 20 to 40% too narrow, by our tests, and can be under half the real one."], "on_the_method": {"known_error": "In our test on pyrite, in which so large a shift was set by d levels, this method put the edge of absorption over 1 eV too high."}}, "run_times": {"this_property": ["HSE06 single point with band energies (5 atoms, 135 k-points, bands at 11 k-points): 15 s on 16 vCPUs (AMD EPYC).", "r²SCAN+rVV10 single point with independent-particle optics (5 atoms, 288 k-points, 144-point k-mesh for the optics, 63 bands, k·p interpolation between the k-points): 33 s on 4 vCPUs (Intel Xeon).", "r²SCAN+rVV10 single point with independent-particle optics (5 atoms, 288 k-points, 1 k-point for the optics, 14 empty bands): 20 s on 4 vCPUs (Intel Xeon).", "Together these used 7.5 vCPU-minutes."]}}